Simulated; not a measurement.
{"formula": "K6MnF8", "space_group": "Fm-3m", "property": "magnetic ordering temperature, exchange couplings and magnons", "method": {"name": "r²SCAN+U (U = 1.7 eV on Mn) fit to collinear orders' energies, with a classical Monte Carlo", "program": "The DFT code and UppASD 6.0.2", "known_error": "On oxides and fluorides with a U it was mostly too low, and came within a quarter of the measured ordering temperature for 7 of 9 in our first test but only 1 of 11 in a second, where it gave 0.1 to 2 times the measured one, and it was far too high for a ferromagnetic iodide."}, "notes": ["These values belong to the calculated collinear order, which may well not be the real one, and another order would have others.", "The couplings are from the energies of collinear orders, with the relaxed crystal held. 4 runs were made, in cells of up to 30 atoms. The k-meshes have 25 to 27 points.", "The remaining notes are on the crystal's structure and ground state.", "In our tests on five chlorides and bromides, the gap in r²SCAN with a U was up to 1.5 eV too narrow. We have tested no fluoride, whose gap may be several eV too narrow.", "r²SCAN+U can choose the wrong magnetic order, or give one to a crystal that really has none."], "caution": "The crystal's structure or ground state is in some doubt; see the notes after the results.", "values": {"curie_temperature_K": null}, "structure": {"cell": {"a": 10.476}, "sites": [["K", "24d", 0, 0.25, 0.25], ["Mn", "4a", 0, 0, 0], ["F", "8c", 0.25, 0.25, 0.25], ["F", "24e", 0.2053, 0, 0]], "relaxed_in": "r²SCAN+U (U = 1.7 eV on Mn)", "starting_structure": "a calculated one, made by putting other elements into a structure from the Materials Project or the Crystallography Open Database and relaxing it with the learned potential PET-OMat"}, "ground_state": {"method": "r²SCAN+U", "program": "dft", "energy_above_hull_meV_per_atom": 14, "magnetic_order": "ferromagnetic", "kind_of_order_is_decided_in_this_method": false}, "notes_on_the_results": {"notes": ["They are fitted to E = −Σ J e·e over pairs of unit vectors, so a positive J favours parallel spins. There is 1 coupling, out to 7.4 Å, which takes in those of longer bonds. The fit misses the energies by 0.00 meV per spin, where those energies span 0.02 meV per spin. The spins are Mn 5.0 μB, by the orders' net moments.", "No coupling reaches 0.01 meV, so its spins are as good as free, and there are no values.", "The remaining notes are on the crystal's structure and ground state.", "The magnetic order is undecided, since the lowest states are too close to rank with confidence. The spins lie 7.4 Å or more apart and hardly couple, so they would be paramagnetic at all but the lowest temperatures.", "The gap depends on the order: in r²SCAN+U and on the same k-points, another state, with opposed spins and no net moment, has a gap that is 0.08 eV wider."]}, "run_times": {"this_property": ["r²SCAN+U single point, 4 runs (30 atoms, spin-polarised): from 20 s (25 k-points) to 46 s (3×3×3 k-mesh) on 4 vCPUs (Intel Xeon), summing to 2.4 min."]}}